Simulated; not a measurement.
{"formula": "K2Pb2SeS2", "space_group": "C2/m", "property": "relaxed structure and formation energy", "method": {"name": "r²SCAN+rVV10", "program": "dft"}, "notes": ["A learned potential took the relaxation's first steps, and DFT finished it. No distortion of lower symmetry was looked for, except any that an order of spins or orbitals brings, so the crystal may be unstable against one.", "The values with spin–orbit coupling rest on a further run, with no atom moved. All the others leave it out. In our tests on four compounds of Pb, formation energies lay 0.12 eV per atom below measured enthalpies on average without the coupling, and 0.03 below with it.", "The hull is built from a list of measured and predicted phases of these elements, in the same method. Most of those were relaxed by a learned potential and then loosely by DFT, which in a few left the potential's cell as it was.", "Without spin–orbit coupling, which lowers free atoms of Tl, Pb, Bi and Po, the cohesive energy is too high.", "The formation energy is relative to bcc K, fcc Pb, trigonal Se and orthorhombic S₈.", "Our list of phases has no other structure of this formula, so none was compared.", "Without spin–orbit coupling, the gap in r²SCAN+rVV10 of a compound of Pb, Bi or Po can be far wider than the real one, as it is in PbTe and Bi₂Te₃.", "With spin–orbit coupling a gap in r²SCAN+rVV10 is usually too narrow, so it needn't be nearer the real one than the gap without."], "values": {"formation_energy_eV_per_atom": -0.87, "energy_above_hull_meV_per_atom": 120, "cohesive_energy_eV_per_atom": 3.29, "band_gap_eV": 1.19, "gap_is_direct": false, "least_direct_gap_eV": 1.33, "density_g_per_cm3": 4.69, "volume_Å3_per_atom": 32.13, "magnetic_order": "none", "formation_energy_with_spin_orbit_eV_per_atom": -0.821, "band_gap_with_spin_orbit_eV": 0.95, "least_direct_gap_with_spin_orbit_eV": 1.08, "dimensions_of_bonding": 3, "is_polar": false, "nearest_neighbours_Å": {"Pb–S": 2.64, "Pb–Se": 2.94, "K–Se": 3.19}, "neighbours": {"K": "2 Se at 3.19 Å, 1 K at 3.34 Å and 4 S (2 at 3.40 and 2 at 3.41 Å) [distorted KSe₂S₄ trigonal prism]", "Pb": "3 S (1 at 2.64 and 2 at 2.93 Å) and 1 Se at 2.94 Å [PbS₃Se, with angles of 88, 91, 95 and 132°]", "Se": "2 Pb at 2.94 Å and 4 K at 3.19 Å", "S": "3 Pb (1 at 2.64 and 2 at 2.93 Å) and 4 K (2 at 3.40 and 2 at 3.41 Å)"}, "shortest_distances_of_other_pairs_Å": {"K–Pb": 3.7}, "lowest_mixture_of_other_formulas": [{"formula": "K2Pb2S3", "space_group": "Fdd2", "share_of_atoms": 0.667, "formation_energy_eV_per_atom": -0.993, "structure_is_from": "our own calculations"}, {"formula": "K2Pb2Se3", "space_group": "Fdd2", "share_of_atoms": 0.333, "formation_energy_eV_per_atom": -0.986, "structure_is_from": "our own calculations"}], "energy_above_that_mixture_meV_per_atom": 120}, "structure": {"cell": {"a": 14.302, "b": 4.339, "c": 7.861, "beta": 112.76}, "sites": [["K", "4i", 0.4708, 0, 0.2728], ["Pb", "4i", 0.2112, 0, 0.2684], ["Se", "2a", 0, 0, 0], ["S", "4i", 0.1488, 0, 0.5441]], "relaxed_in": "r²SCAN+rVV10", "before_relaxation": {"source": "a calculated one from the Alexandria database", "space_group": "C2/m", "cell": {"a": 14.711, "b": 4.453, "c": 8.172, "beta": 114.56}, "sites": [["K", "4i", 0.4709, 0, 0.2646], ["Pb", "4i", 0.2092, 0, 0.2811], ["Se", "2a", 0, 0, 0], ["S", "4i", 0.1504, 0, 0.5514]]}}, "notes_on_the_results": {"notes": ["Through its 1 Se and 3 S, Pb shares edges with 2 Pb, and corners with 3 Pb (Pb–S/Se–Pb 95 to 180°). That count leaves out K.", "No moments survive from a start with parallel spins.", "The band gap is indirect, from a point near k = (1, 0.11, 0) to the zone-boundary point k = (0, 0, 0.5). The least direct gap lies at the zone-boundary point k = (0, 0, 0.5). Here k is in the reciprocal axes of the conventional cell."], "on_the_method": {"known_error": "On compounds with a large volume per atom in our tests, it missed measured formation enthalpies by 0.06 eV per atom and volumes by 1.7% on average. Its competing phases and elements may have used any of our builds. Put on one zero, their energies agreed within 0.13 meV per atom in nine of ten, but about one magnetic run in fifty ended in another state."}}, "run_times": {"relaxation_and_ground_state": ["The learned potential PET-MAD, first guess at the structure, which DFT may not use (7 atoms): 9 s on 4 vCPUs (AMD EPYC).", "r²SCAN+rVV10 single point, 3 runs (7 atoms): from 4 s (36 k-points) to 18 s (45 k-points, spin-polarised) on 4 vCPUs, summing to 38 s.", "r²SCAN+rVV10 relaxation (7 atoms, 45 k-points, 7 steps): 16 s on 4 vCPUs (Intel Xeon).", "r²SCAN+rVV10 single point with band energies (7 atoms, 48 k-points, bands at 109 k-points): 12 s on 16 vCPUs (Intel Xeon).", "r²SCAN+rVV10 single point with band energies, 2 runs (7 atoms, 48 k-points): 9 s (bands at 15 k-points) and 11 s (bands at 30 k-points) on 4 vCPUs (Intel Xeon).", "r²SCAN+rVV10+SOC single point with band energies, 2 runs (7 atoms, 36 k-points): 4 s (bands at 12 k-points) and 5 s (with a search for the band edges over many further k-points) on 16 vCPUs (AMD EPYC).", "Together these used 11 vCPU-minutes."]}}